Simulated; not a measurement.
{"formula": "Sc4Mg3In", "space_group": "R-3m", "property": "optical response and colour of a metal", "method": {"name": "r²SCAN", "program": "dft", "known_error": "In our tests on 21 metals, its reflectance near 633 nm missed the measured one by 4 percentage points in the median, but by 19 to 28 in copper, TiN and AuAl₂, and in an earlier test by 38 in VN."}, "notes": ["The spectrum is that of independent particles, without local fields or spin–orbit coupling. The free electrons' damping isn't calculated, but taken as 0.1 eV. The transitions between bands are smeared by 0.1 eV, and their lifetimes, which would smooth peaks and dips, are left out.", "A reflectance is a flat surface's at normal incidence, and the colour is that of its mirror reflection in daylight. They and ε are means over polarisations. The film is free-standing and has that mean ε, and the sunlight is AM1.5G. The sphere is far smaller than the wavelength, and a value for a range is a mean over photon energy. The dip is the lowest clear local minimum from 390 to 750 nm, and its place is only rough.", "The lowest plasmon is taken as the first energy at which ε₁ rises through zero with an ε₂ under 2, or under 5 if that zero is sharp. The strongest peak of energy loss can lie far higher. Over 8 eV ε₁ often grazes zero, so the plasmon can be many eV wide, and another zero could have counted. Its energy hasn't been tested against measurement."], "structure": {"cell": {"a": 5.05, "c": 24.795}, "sites": [["Sc", "6c", 0, 0, 0.1252], ["Sc", "6c", 0, 0, 0.3755], ["Mg", "3a", 0, 0, 0], ["Mg", "6c", 0, 0, 0.2525], ["In", "3b", 0, 0, 0.5]], "relaxed_in": "r²SCAN", "starting_structure": "a calculated one from the Alexandria database"}, "values": {"unscreened_plasma_energy_of_free_electrons_eV": 2.95, "polarisation_of_plasmon_and_onset": "none, as they are those of the mean ε", "lowest_plasmon_eV": 12.2, "interband_onset_eV": null, "reflectance_percent": {"450 nm": 52, "550 nm": 54, "633 nm": 56, "650 nm": 56}, "permittivity_at_633_nm": {"ε1": -3.7, "ε2": 17}, "dip_in_reflectance": {"wavelength_nm": 570, "reflectance_percent": 53}, "interband_ε2": {"0.5 eV": 32, "0.75 eV": 22, "1 eV": 21, "1.25 eV": 26, "1.5 eV": 27, "2 eV": 16, "3 eV": 7.9, "5 eV": 8.3}, "plasmonic_quality_−ε1/ε2_at_633_nm": 0.21, "colour_CIELAB": {"L*": 79, "a*": -2, "b*": 2, "C*": 3}, "sunlight_absorbed_by_an_opaque_piece_percent": 44, "daylight_through_a_10_nm_film_percent": 28, "width_of_hyperbolic_range_eV": 0.0, "absorption_of_a_small_sphere_in_water_um2_per_um3": {"400 to 700 nm": 23, "700 to 1350 nm": 5.6}, "mean_interband_ε2_from_800_to_2500_nm": 24}, "ground_state": {"method": "r²SCAN", "program": "dft", "energy_above_hull_meV_per_atom": 9, "magnetic_order": "none"}, "notes_on_the_results": {"notes": ["The free electrons' plasma energy is 2.95 eV (3.0 across c and 2.9 along c). The mean ε₁ first rises through zero at 0.88 eV, but with an ε₂ of 23 that is too damped to count as a plasmon. The lowest zero that is sharp, or has little loss, is the plasmon at 12.20 eV.", "Up to 8 eV, the mean ε₂ of the transitions between bands has local peaks of 27 at 1.4 eV and 11 at 5.4 eV. It is already over 1 at 0.3 eV, the lowest energy that is looked at, so no onset is given. A clear window, in which it stays under 1 just above the plasmon, is looked for only where the plasmon lies under 5 eV.", "At 633 nm, depending on the polarisation, it reflects 55% across c and 57% along c, a contrast of 2 points.", "Between 0.5 and 5 eV, a small sphere of it in water absorbs with its most prominent peak at 3.60 eV, where its cross-section for each volume is 56 μm² per μm³ and ε is −1.2 + 5.9i for the polarisation that absorbs most. The sphere's plasmon needs ε₁ near −3.5 and a small ε₂.", "From 4.77 eV to 5.00 eV, ε₁ is negative for one polarisation and positive for another, and that is the widest of several such stretches. But to count as hyperbolic it has to be larger in size than ε₂ in both, and no such range is 0.05 eV wide. Within that stretch it comes nearest at 4.88 eV, where ε is −0.58 + 8.0i across c and 0.61 + 8.3i along c."]}, "run_times": {"this_property": ["r²SCAN single point with independent-particle optics (8 atoms, 392 k-points, 117 bands, k·p interpolation between the k-points): 80 s on 4 vCPUs (AMD EPYC)."]}}